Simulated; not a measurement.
{"property": "capture of carriers at a defect's level", "host": "monoclinic HfO₂", "formula": "HfO2", "space_group": "P2_1/c", "defect": "Ba on a site of Hf next to Lu on a site of Hf", "symbol": "Ba_Hf–Lu_Hf", "level": "(-1/-2)", "series": ["Capture at the levels of Ba_Hf–Lu_Hf in monoclinic HfO₂", "Capture at the (-1/-2) level of Ba_Hf in monoclinic HfO₂, alone and with a neighbouring defect", "Capture at the (-1/-2) level of Lu_Hf in monoclinic HfO₂, alone and with a neighbouring defect"], "method": "Every value is calculated by DFT, and not measured, in our plane-wave PAW DFT code. Each is under its method's name: the screened hybrid HSE06; DD-r²SCAN, which is r²SCAN with a share of 1/ε∞ = 0.22 of unscreened exact exchange; the middle-range hybrid HISS; or plain r²SCAN, whose gap is too narrow. The cell has 144 sites, on r²SCAN's lattice, with one mean-value k-point and smooth cutoffs centred on 510 eV (HSE06 and HISS) and 540 eV (DD-r²SCAN and r²SCAN). Each charge's start came from a search of many sites, shapes and spins in r²SCAN and HSE06, on an earlier build. HSE06 relaxed those starts. To find two states that a downhill path joins, one charge's structure is then given the other charge and relaxed. Each method relaxed both states at those spins, and followed each along the line through the minima, with closed shells kept unpolarised. Lower electronic states were searched for at both minima's structures, and not at the other points. The points take a looser SCF tolerance than the default, which moved a test's energy by under 0.2 meV. Where the carrier leaves its orbital on the defect, the difference of the two curves is extended as a straight line. Levels have Kumagai and Oba's correction (Phys. Rev. B 89, 195205), and count from that method's own band edges. The ions beyond the cell are added, as a second vibration that a point charge displaces, to the relaxation energies, Huang–Rhys factors, light, barriers and cross-sections. Cross-sections follow Alkauskas, Yan and Van de Walle (Phys. Rev. B 90, 075202), on each method's anharmonic curves. All take HSE06's electron–phonon coupling with the bands within 26 meV of the edge, uncorrected for the cell's charge, and a point charge's Sommerfeld factor at HSE06's harmonic mean mass. That analysis is by our own code. There is no spin–orbit coupling, dispersion term, vibrational entropy or narrowing of the gap by vibrations.", "lab_check": {"result": "This kind missed most of the marks that were set before it was compared with measurements. Only its levels passed. The figures are HSE06's, mostly for Si, Ge and GaN, and no gate oxide or silicon nitride was checked.", "levels": "Passed in HSE06 and DD-r²SCAN, and missed in the other two. 55 of 57 were found, and missed by 0.13 eV on average (10% of the gap), and by up to 0.67. DD-r²SCAN's missed by 0.13, HISS's by 0.18 and r²SCAN's by 0.28. Differences within a host missed by 0.14 eV, which is 90% of their mean size, though those over 0.2 eV had the right sign in 93% of pairs. The only three in oxides (Ga₂O₃ and ZnO) were all about 0.4 eV too shallow (34 to 71% of their depth). HSE06's gaps of GaN and AlN are 8% too narrow, and the other hybrids' 5 to 16% too wide. Oxides' gaps may be further off.", "relaxation_energies": "Missed. 20 were too large by 0.17 eV on average (53% of the measured mean), as an offset and not a factor, and the other hybrids' were larger still. In GaN about 0.07 eV of that comes from how the measured ones are defined. Changes within a host were good to 28%, and those over 0.1 eV had the right sign in 96% of pairs. Ten phonon energies were 37% too low, largely as they leave out the ions beyond the cell.", "light": "Missed. All 16 energies were too low, by 0.45 eV on average (17%; DD-r²SCAN's missed by 12% and HISS's by 11%) and by up to 1.3 in ZnO, though changes over 0.2 eV within a host all had the right sign. Ten widths in GaN were within 11% on average, but their order was unreliable.", "cross_sections": "Missed badly. 30 of 44 got a value. The 16 that release under three times their relaxation energy were off by a median factor of 10, and by up to 10⁵. The other 14 were off by a median factor of about 6,000, and by up to 10¹⁰ or more, nearly all too low, as were all 7 at attractive centres.", "barriers": "Missed. The cross-sections' own had a value for only 11, which missed by 0.02 eV on average, or as much as their size. Of the 16 classical barriers on the curves, 8 were under 0.1 eV, and the rest were 0.12 to 2.3 eV. So a high barrier or a small cross-section here doesn't show that the real capture is slow."}, "known_error": "A random sample, of 69 levels of 25 defects, was repeated in HSE06 in a cell about twice as large, at one k-point. In gaps over 2 eV the levels moved by 0.3% of the gap on average, the relaxation energies by 1.5% of their mean and the barriers by 5% of theirs. In narrower gaps those were 1.3%, 7% and 27%, the last mostly in a few cases. Cross-sections typically moved under twofold, but at worst by over 10⁵ (in Ge). By the later, fuller set of those repeats, about one in nine distances between the minima, and one in seven Huang–Rhys factors, moved by 10% or more. Searching 26 crossings in all coordinates changed their barriers by about 20% of their mean, and lowered 5 by over 0.1 eV. In a small cell, VASP's HSE06 repeated 172 sums of the two relaxation energies to 0.3% of their mean in the wider gaps, and to 0.5% in the narrower. In one more it ended in another electronic state, and was 55% higher. A barrier that rests on an extended curve is rough. Searching 61 defects again, with three times the random moves, found a lower state at 7 of their 183 stable charges (4%).", "definitions": "Q is the mass-weighted distance along the straight line from the higher charge's minimum (x = 0) to the lower's (x = 1). A charge's relaxation energy is its energy at the other's structure above its own minimum. Its phonon energy is from the cell's curvature along Q about that minimum, and its Huang–Rhys factor counts the phonons in its relaxation. A barrier on the curves is the least classical energy at which the two states meet, with the carrier at its band's edge. Tunnelling or a crossing off the line can make a real activation energy far lower, and a repulsive centre's field adds to it. Marcus's is (released − λ)²/4λ, for the mean relaxation energy λ, where the two are within twofold. A capture is inverted if it releases more than the final charge's relaxation energy. Light's energies are vertical ones, between the level and that band's edge. They're given where they lie in the gap and both charges keep the carrier on the defect, and don't show that it glows. A width is at half height, for a Gaussian. It takes one vibration along the line for all those in the cell, and so is narrower than they would give wherever soft and stiff ones both take part. A cross-section is for direct capture by many phonons alone, into one final structure, and is the coefficient over √(3kT/m), with the density-of-states mass. It leaves out capture through excited or hydrogen-like states, other vibrations, Auger capture and light, so a real one can be far larger. The carrier is taken to be in its band, though many oxides trap holes by themselves. A host's atom between the sites, with an empty site beside it, has sometimes just swung aside by about 1 Å, with its bonds whole. A small v is a vacancy.", "notes_with_values_in_HSE06_unless_they_name_another_method": ["In this host HSE06 traps a hole with no defect, about 0.11 eV from its band's edge. So a defect binds one only by as much as its level is deeper than that.", "Some of these results are doubtful; see the notes after them."], "band_gap_eV": {"HSE06": 5.72, "DD-r²SCAN": 6.58, "HISS": 6.58, "r²SCAN": 4.59}, "level_above_valence_band_eV": {"HSE06": 1.9, "DD-r²SCAN": 2.22, "HISS": 2.51, "r²SCAN": 0.95}, "distance_between_the_minima_u½Å": {"HSE06": 5.93, "DD-r²SCAN": 5.96, "HISS": 6.11, "r²SCAN": 6.16}, "longest_move_of_an_atom_Å": {"HSE06": 0.6, "DD-r²SCAN": 0.61, "HISS": 0.64, "r²SCAN": 0.61}, "part_of_each_relaxation_energy_from_ions_beyond_the_cell_eV": 0.28, "states": [{"charge": -1, "net_spin_μB": 0, "structure_in_HSE06": "One O lies between the sites, with 1 O at 1.45 Å, 2 Hf at 2.09 to 2.72 Å, 1 Lu at 2.14 Å and 1 Ba at 2.66 Å. One Ba lies 0.60 Å from a 7-fold site of Hf, with 9 O at 2.35 to 3.28 Å. One Lu lies 0.42 Å from a 7-fold site of Hf, with 7 O at 2.08 to 2.78 Å. A 3-fold site of O is empty, 1.19 Å from the O, 1.51 Å from the Ba and 2.40 Å from the Lu.", "relaxation_energy_eV": {"HSE06": 2.2, "DD-r²SCAN": 2.35, "HISS": 2.85, "r²SCAN": 1.25}, "phonon_energy_meV": {"HSE06": 35, "DD-r²SCAN": 35, "HISS": 37, "r²SCAN": 31}, "Huang_Rhys_factor": {"HSE06": 57.0, "DD-r²SCAN": 62.0, "HISS": 72.0, "r²SCAN": 34.0}}, {"charge": -2, "net_spin_μB": 1, "structure_in_HSE06": "One Ba lies 0.37 Å from a 7-fold site of Hf, with 8 O at 2.37 to 3.31 Å. One Lu lies on a 7-fold site of Hf, with 7 O at 2.12 to 2.55 Å. Those two atoms are 3.72 Å apart. Of the host's other atoms, these have drawn together: Hf–O from 3.57 to 2.72 Å.", "relaxation_is_a_rough_one_from_an_extended_curve_in": "HSE06, HISS and r²SCAN", "relaxation_energy_eV": {"HSE06": 4.25, "DD-r²SCAN": 4.31, "HISS": 4.69, "r²SCAN": 3.86}, "phonon_energy_meV": {"HSE06": 25, "DD-r²SCAN": 25, "HISS": 25, "r²SCAN": 23}, "Huang_Rhys_factor": {"HSE06": 160.0, "DD-r²SCAN": 170.0, "HISS": 180.0, "r²SCAN": 160.0}}], "electron_capture": {"reaction": "Ba_Hf–Lu_Hf(-1) + e⁻ → Ba_Hf–Lu_Hf(-2)", "centre": "repulsive", "energy_released_eV": {"HSE06": 3.82, "DD-r²SCAN": 4.36, "HISS": 4.07, "r²SCAN": 3.64}, "barrier_rests_on_an_extended_curve_in": "HSE06, HISS and r²SCAN", "barrier_on_the_curves_eV": {"HSE06": 0.01, "DD-r²SCAN": 0.0, "HISS": 0.02, "r²SCAN": 0.0}, "Marcus's_barrier_eV": {"HSE06": 0.03, "DD-r²SCAN": 0.08, "HISS": 0.01}, "emitted_light_eV": {"DD-r²SCAN": 0.06}, "no_cross_section": "No usable electron–phonon coupling was obtained."}, "hole_capture": {"reaction": "Ba_Hf–Lu_Hf(-2) + h⁺ → Ba_Hf–Lu_Hf(-1)", "centre": "attractive", "energy_released_eV": {"HSE06": 1.9, "DD-r²SCAN": 2.22, "HISS": 2.51, "r²SCAN": 0.95}, "barrier_on_the_curves_eV": {"HSE06": 0.04, "DD-r²SCAN": 0.01, "HISS": 0.03, "r²SCAN": 0.07}, "Marcus's_barrier_eV": {"HSE06": 0.14, "DD-r²SCAN": 0.09, "HISS": 0.11}, "absorbed_light_that_frees_the_carrier_eV": {"DD-r²SCAN": 6.52}, "no_cross_section": "No usable electron–phonon coupling was obtained."}, "agreement_between_methods": {"the_level_lies": {"in the gap's lower half": "HSE06, DD-r²SCAN, HISS and r²SCAN"}, "the_lower_barrier_on_the_curves_is": {"neither, within 0.05 eV or both too high": "HSE06, DD-r²SCAN and HISS", "the electron's": "r²SCAN"}, "the_electron's_capture_is": {"not inverted": "HSE06, HISS and r²SCAN", "inverted": "DD-r²SCAN"}, "the_hole's_capture_is": {"not inverted": "HSE06, DD-r²SCAN, HISS and r²SCAN"}, "range_of_λ_among_the_hybrids_as_percent_of_its_mean": 16}, "atoms_in_HSE06": {"orbital_that_takes_the_carrier": "By Löwdin's projections at x = 0.5 and one k-point, which can make like atoms differ, it has 43% on O1 (mostly p) and 42% on O2 (mostly p), and 2% on the half of the atoms that is furthest from the defect.", "bonds_and_near_distances_that_change_most_Å_from_-1_to_-2": ["O2–O1 1.447 → 2.053", "O5–Ba1 3.020 → 3.309", "O1–Ba1 2.659 → 2.377", "O2–Lu1 2.785 → 2.551", "O12–Ba1 2.846 → 2.663", "O3–Ba1 3.284 → 3.455"], "columns": "atom | place at x = 0, in Å from the defect's middle | move to x = 1, in Å | moments at x = 0 and 1, in μB | Bader charges likewise", "nearest_atoms": ["O1 | -0.85 0.14 -0.63 | 0.34 0.39 0.32 | 0.00 0.54 | -0.77 -1.02", "Ba1 | 1.52 1.06 0.16 | 0.22 0.10 -0.03 | 0.00 0.05 | 1.58 1.57", "Lu1 | -0.93 -1.52 0.71 | -0.04 0.16 -0.17 | 0.00 0.00 | 2.20 2.22", "O2 | -2.14 0.01 -1.27 | -0.08 -0.10 -0.01 | 0.00 0.35 | -0.75 -1.18", "O3 | 1.05 -2.15 0.71 | -0.06 -0.02 0.00 | 0.00 0.00 | -1.39 -1.39", "Hf1 | -0.47 1.09 -2.45 | -0.07 -0.06 0.13 | 0.00 0.00 | 2.71 2.72", "O4 | -2.14 -2.88 1.74 | 0.05 0.06 -0.04 | 0.00 0.00 | -1.41 -1.41", "O5 | -0.01 -0.40 2.32 | -0.07 -0.07 0.05 | 0.00 0.00 | -1.39 -1.38", "O6 | -1.65 -2.68 -1.00 | 0.01 -0.04 -0.01 | 0.00 0.00 | -1.42 -1.42", "O7 | -2.52 -0.07 1.52 | -0.04 0.01 0.01 | 0.00 0.00 | -1.42 -1.42", "O8 | 0.81 3.22 0.75 | 0.00 0.02 0.01 | 0.00 0.00 | -1.34 -1.34", "O9 | 2.85 -0.24 1.66 | 0.01 -0.03 0.03 | 0.00 0.00 | -1.38 -1.39", "O10 | 1.19 2.04 -2.17 | -0.04 0.01 0.01 | 0.00 0.00 | -1.34 -1.34", "O11 | 3.21 -0.30 -1.21 | 0.05 -0.03 -0.03 | 0.00 0.00 | -1.39 -1.39", "O12 | 3.61 2.57 -1.04 | 0.04 0.01 -0.01 | 0.00 0.01 | -1.39 -1.40", "Hf2 | -2.72 -1.71 -2.63 | -0.01 0.04 0.02 | 0.00 0.02 | 2.75 2.75"]}, "curves_in_HSE06": {"columns": "x | Q in u½Å | the cell's energy in eV above its own minimum, of Ba_Hf–Lu_Hf(-1) | of Ba_Hf–Lu_Hf(-2). Brackets mark a point that the curve leaves out, as one charge's electrons are changing their state there or before it, and a dash one that wasn't obtained.", "points": ["-0.58 | -3.46 | 2.624 | –", "-0.45 | -2.65 | 1.428 | –", "-0.31 | -1.84 | 0.630 | –", "-0.18 | -1.07 | 0.194 | (4.326)", "0.00 | 0.00 | 0.000 | (3.871)", "0.17 | 0.99 | 0.128 | 2.647", "0.33 | 1.98 | 0.446 | 1.582", "0.50 | 2.96 | 0.866 | 0.821", "0.67 | 3.95 | 1.299 | 0.336", "0.83 | 4.94 | 1.655 | 0.078", "1.00 | 5.93 | 1.912 | 0.000", "1.22 | 7.23 | 2.169 | 0.112", "1.52 | 9.01 | 2.561 | 0.550", "1.87 | 11.06 | (3.374) | 1.432", "2.16 | 12.82 | – | 2.664"]}, "host_crystal": {"primitive_cell_Å": ["5.1136 0.0000 -0.0068", "0.0000 5.1816 0.0000", "-0.8647 0.0000 5.2237"], "supercell_matrix": [[-1, 2, -1], [1, 2, 1], [2, -1, -1]], "nearest_image_Å": 12.4, "means_over_directions_in_r²SCAN": {"optical_permittivity": 4.55, "static_permittivity": 17.6, "mean_longitudinal_optical_phonon_meV": 83}, "masses_of_one_band_and_valley_in_HSE06": {"electron": {"density_of_states": 1.6, "harmonic_mean": 1.3}, "hole": {"density_of_states": 3.1, "harmonic_mean": 2.7}}}, "notes_on_the_results": {"notes_with_values_in_HSE06_unless_they_name_another_method": ["At the other charge's structure Ba_Hf–Lu_Hf(-1) has a lower electronic state than the one whose values are given: by 0.47 eV in HSE06 (net spin 0 μB), 0.59 eV in DD-r²SCAN (net spin 0 μB), 0.64 eV in HISS (net spin 0 μB) and 0.31 eV in r²SCAN (net spin 0 μB).", "In HSE06, DD-r²SCAN, HISS and r²SCAN an atom moves by over 0.6 Å, so one straight vibration describes the change only roughly."]}, "run_times": ["HSE06 relaxation and search for lower electronic states in our DFT code, 3 runs (144 atoms): 34 to 40 s each on one H100.", "HSE06 in our DFT code: both charges' relaxations, the points of both curves, and the searches for lower electronic states (144 atoms): 290 s on one H100.", "HSE06 relaxation of the perfect supercell, and band edges in the primitive cell, in our DFT code (144 atoms): 19 s on one H200.", "HSE06 electron–phonon couplings with the band edges in our DFT code (144 atoms): 67 s on one H100.", "DD-r²SCAN in our DFT code: both charges' relaxations, the points of both curves, and the searches for lower electronic states (144 atoms): 336 s on one H100.", "DD-r²SCAN relaxation of the perfect supercell, and band edges in the primitive cell, in our DFT code (144 atoms): 17 s on one H200.", "HISS in our DFT code: both charges' relaxations, the points of both curves, and the searches for lower electronic states (144 atoms): 493 s on one H100.", "HISS relaxation of the perfect supercell, and band edges in the primitive cell, in our DFT code (144 atoms): 49 s on one H200.", "r²SCAN in our DFT code: both charges' relaxations, the points of both curves, and the searches for lower electronic states (144 atoms): 1,389 s on 32 vCPUs (Intel Xeon 6975P-C).", "r²SCAN relaxation of the perfect supercell, and band edges in the primitive cell, in our DFT code (144 atoms): 20 s on 32 vCPUs (AMD EPYC)."]}